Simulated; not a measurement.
{"formula": "SrMgAl2", "space_group": "Cmcm", "property": "optical response and colour of a metal", "method": {"name": "r²SCAN", "program": "dft", "known_error": "In our tests on 21 metals, its reflectance near 633 nm missed the measured one by 4 percentage points in the median, but by 19 to 28 in copper, TiN and AuAl₂, and in an earlier test by 38 in VN."}, "notes": ["The spectrum is that of independent particles, without local fields or spin–orbit coupling. The free electrons' damping isn't calculated, but taken as 0.1 eV. The transitions between bands are smeared by 0.1 eV, and their lifetimes, which would smooth peaks and dips, are left out.", "A reflectance is a flat surface's at normal incidence, and the colour is that of its mirror reflection in daylight. They and ε are means over polarisations. The film is free-standing and has that mean ε, and the sunlight is AM1.5G. The sphere is far smaller than the wavelength, and a value for a range is a mean over photon energy. The dip is the lowest clear local minimum from 390 to 750 nm, and its place is only rough.", "The lowest plasmon is taken as the first energy at which ε₁ rises through zero with an ε₂ under 2, or under 5 if that zero is sharp. The strongest peak of energy loss can lie far higher. Over 8 eV ε₁ often grazes zero, so the plasmon can be many eV wide, and another zero could have counted. Its energy hasn't been tested against measurement."], "structure": {"cell": {"a": 5.019, "b": 11.276, "c": 7.071}, "sites": [["Sr", "4c", 0, 0.1006, 0.25], ["Mg", "4c", 0, 0.7964, 0.25], ["Al", "8f", 0, 0.3885, 0.0622]], "relaxed_in": "r²SCAN", "starting_structure": "a calculated one from the Alexandria database"}, "values": {"unscreened_plasma_energy_of_free_electrons_eV": 3.69, "least_unscreened_plasma_energy_over_polarisations_eV": 3.5, "polarisation_of_plasmon_and_onset": "none, as they are those of the mean ε", "lowest_plasmon_eV": 11.75, "interband_onset_eV": null, "reflectance_percent": {"450 nm": 63, "550 nm": 59, "633 nm": 61, "650 nm": 62}, "permittivity_at_633_nm": {"ε1": -6.3, "ε2": 22}, "dip_in_reflectance": {"wavelength_nm": 510, "reflectance_percent": 59}, "interband_ε2": {"0.5 eV": 58, "0.75 eV": 35, "1 eV": 38, "1.25 eV": 37, "1.5 eV": 32, "2 eV": 21, "3 eV": 13, "5 eV": 3.3}, "plasmonic_quality_−ε1/ε2_at_633_nm": 0.29, "colour_CIELAB": {"L*": 82, "a*": 2, "b*": -2, "C*": 3}, "sunlight_absorbed_by_an_opaque_piece_percent": 37, "daylight_through_a_10_nm_film_percent": 22, "width_of_hyperbolic_range_eV": 0.0, "absorption_of_a_small_sphere_in_water_um2_per_um3": {"400 to 700 nm": 14, "700 to 1350 nm": 4.1}, "mean_interband_ε2_from_800_to_2500_nm": 38}, "ground_state": {"method": "r²SCAN", "program": "dft", "energy_above_hull_meV_per_atom": 74, "magnetic_order": "none"}, "notes_on_the_results": {"notes": ["The free electrons' plasma energy is 3.69 eV (3.5 along a, 3.8 along b and 3.8 along c). The mean ε₁ first rises through zero at 0.80 eV, but with an ε₂ of 36 that is too damped to count as a plasmon. The lowest zero that is sharp, or has little loss, is the plasmon at 11.75 eV.", "Up to 8 eV, the mean ε₂ of the transitions between bands has a local peak of 59 at 0.5 eV. It is already over 1 at 0.3 eV, the lowest energy that is looked at, so no onset is given. A clear window, in which it stays under 1 just above the plasmon, is looked for only where the plasmon lies under 5 eV.", "At 633 nm, depending on the polarisation, it reflects 58% along a, 65% along b and 61% along c, a contrast of 7 points.", "The absorption of a small sphere of it in water has no strong, clear peak between 0.5 and 5 eV, but rises to 160 μm² per μm³ by 5 eV. The sphere's plasmon needs ε₁ near −3.5 and a small ε₂.", "From 1.17 eV to 1.77 eV, ε₁ is negative for one polarisation and positive for another, and that is the widest of several such stretches. But to count as hyperbolic it has to be larger in size than ε₂ in both, and no such range is 0.05 eV wide. Within that stretch it comes nearest at 1.42 eV, where ε is 12 + 30i along a, −9.5 + 41i along b and −14 + 36i along c."]}, "run_times": {"this_property": ["r²SCAN single point with independent-particle optics (8 atoms, 300 k-points, 93 bands, k·p interpolation between the k-points): 67 s on 4 vCPUs (AMD EPYC)."]}}